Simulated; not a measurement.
{"formula": "K2TeO3", "space_group": "P-3", "property": "point defect", "of": {"defect": "Nd on Te's site"}, "method": {"name": "DD-RSH-CAM supercell at one k-point, with the atoms held where r²SCAN left them after a search in PBEsol, and corrected for its size, with the 4f electrons of Nd held in the core, as many as Nd³⁺ has", "program": "VASP 6.6.1, with our DFT code for the band gap and the permittivities, and pydefect 0.10.1 for the correction", "known_error": "This sort of defect wasn't checked systematically, but donors' levels deeper than 0.1 eV were 0.4 eV from measured ones on average, and anion vacancies' 0.2 eV; any level at which the 4f shell of Nd gains or loses an electron is missing, and so is any charge that needs one."}, "notes": ["Charges from +3 to −1 were calculated, in a supercell of 72 atoms whose images lie 10.9 Å apart. There, at one mean-value k-point, away from Γ, VASP relaxed 17 defect structures with PBEsol, and then, with r²SCAN, the best at each charge that the defect held. A relaxation stops, often at its first step in the second functional, once it is predicted to gain under 4 meV more in the first or 8 meV in the second, and that gain is counted. One that runs out of steps may have up to 50 meV left. The size correction (after Kumagai and Oba) uses a static permittivity of 5.6 to 7.1 by axis.", "VASP then ran DD-RSH-CAM on four of the defect's structures and on the perfect cell, with the atoms held. Those are the states that were stable in r²SCAN or might become so, and the hybrid hasn't tested any other charge. The valence-band top is the perfect cell's highest level, moved by r²SCAN's step from its k-point to the true top, and the gap of 6.8 eV is DD-RSH-CAM's by our DFT code. These values leave out spin–orbit coupling, which hardly changes the ground state's gap. DD-RSH-CAM's share of exact exchange falls from 100% at short range to 37% at long range, which is the inverse of the crystal's electronic permittivity, and is half way between at 0.4 Å.", "The 4f electrons of Nd are held in the core, so any band edge, level or trapping that they would bring is left out.", "This Nd has no valence electron left to give once the defect's charge is −1, so at +1 the further holes are on the host's atoms. Only the nearest neighbours are listed, so longer bonds may be left out.", "In our tests on nine oxides of Zn, Cd or main-group metals, DD-RSH-CAM's gap was always wider than the measured one, by 0.7 eV on average. So this gap may be too wide, and levels may lie nearer one edge or both than is given.", "The remaining notes are on the crystal's structure and ground state.", "The gap in r²SCAN is typically 20 to 30% too narrow, by our tests."], "caution": "Some of these results are doubtful; see the notes after them.", "structure": {"cell": {"a": 6.293, "c": 7.045}, "sites": [["K", "1a", 0, 0, 0], ["K", "1b", 0, 0, 0.5], ["K", "2d", "1/3", "2/3", 0.1211], ["Te", "2d", "1/3", "2/3", 0.6419], ["O", "6g", 0.1058, 0.3792, 0.7635]], "relaxed_in": "r²SCAN", "starting_structure": "a measured one from the Crystallography Open Database"}, "values": {"host_band_gap_eV": 6.8, "stable_charges": [1, 0, -1], "transition_levels": [{"charges": "+1/0", "above_valence_band_eV": 3.74, "below_conduction_band_eV": 3.06}, {"charges": "0/-1", "above_valence_band_eV": 4.21, "below_conduction_band_eV": 2.59}]}, "ground_state": {"method": "r²SCAN", "program": "our DFT code", "energy_above_hull_meV_per_atom": 0, "magnetic_order": "none"}, "notes_on_the_results": {"notes": ["As the Fermi level rises through the gap, the defect's charge goes from +1 to 0, then −1. (+1/0) lies 3.74 eV above the valence-band top and 3.06 eV below the conduction-band bottom. (0/−1) lies 4.21 eV above the valence-band top and 2.59 eV below the conduction-band bottom.", "Counting from the valence-band top, the study from r²SCAN's energies, in HSE06's gap of 4.8 eV, has (+1/0) unsettled at 1.53 eV; (0/−1) at 3.10 eV. That puts (0/−1) 1.65 eV below HSE06's conduction-band bottom. That study's energy at a charge of 0 isn't plain r²SCAN's, whose self-interaction tends to spread a carrier. The trapped hole's energy is taken from its orbital, as calculated in the same structure without that carrier.", "At a charge of −1, it has 3 O at 2.16 to 2.25 Å, where Te had 3 O at 1.86 Å, and lies 0.7 Å off the site, and 2 O atoms have moved 1.4 to 1.6 Å off their sites. At a charge of 0, with one unpaired electron and 79% of the atoms' spin on two O, it has 4 O at 2.13 to 2.56 Å, where Te had 3 O at 1.86 Å, and lies 0.7 Å off the site, and 2 O atoms have moved 1.3 to 1.7 Å off their sites. At a charge of +1, it has 3 O at 2.11 to 2.52 Å, where Te had 3 O at 1.86 Å (of which 1 O is now 2.57 Å away), and lies 0.7 Å off the site, and one O atom has moved 1.8 Å off its site.", "At a charge of +1, DD-RSH-CAM leaves a force of 2.3 eV/Å, net of any in the perfect cell, on an atom, so that state might gain up to some tenths of an eV by relaxing. With self-interaction taken out, the study in r²SCAN traps a hole 3.10 eV from the valence-band top, at a charge of 0. Methods can differ by half an eV or more on such a carrier, even on one structure.", "Another form of this crystal is 3 meV per atom lower, so this one may be unstable to a distortion that this supercell can't hold."]}, "run_times": {"this_property": ["Our DFT code, r²SCAN DFPT permittivity and Born charges with their ground state (12 atoms, 4×4×4 k-mesh, further k-points of its own for the field's response): 9 s on 16 vCPUs (AMD EPYC).", "Our DFT code, RPA@r²SCAN dielectric matrix at one q-point with its ground state (12 atoms, 3 k-points, 1,008 empty bands, 150 eV screening cutoff): 19 s on 16 vCPUs (Intel Xeon).", "Our DFT code, DD-RSH-CAM single point (12 atoms, 3×3×3 k-mesh): 51 s on 16 vCPUs (Intel Xeon).", "Our DFT code, DD-RSH-CAM's screened stand-in single point with band energies (12 atoms, 3×3×3 k-mesh, bands at 3 k-points): 97 s on 16 vCPUs (Intel Xeon).", "Our DFT code, r²SCAN single point (12 atoms, 4×4×4 k-mesh): 8 s on 4 vCPUs (AMD EPYC).", "Our DFT code, HSE06 single point with band energies (12 atoms, 3×3×3 k-mesh, bands at 3 k-points): 43 s on 16 vCPUs (AMD EPYC).", "Our DFT code, r²SCAN single point with band energies (12 atoms, 81 k-points, bands at 4 k-points): 9 s on 4 vCPUs (AMD EPYC).", "Our DFT code, r²SCAN DFPT Γ-point phonons, permittivity and Born charges with their ground state (12 atoms, 4×4×4 k-mesh, further k-points of its own for the field's response): 24 s on 16 vCPUs (AMD EPYC).", "pydefect, finite-size charge corrections, 29 runs: 2 to 5 s each on 4 vCPUs (AMD EPYC), summing to 77 s.", "Its runs, timed or not, include those on the perfect crystal, and the semilocal search for the defect's structures."]}}